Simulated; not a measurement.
{"formula": "Ca2PbCoCl8", "space_group": "P2/m", "property": "band gap", "method": {"name": "HSE06, without phonons or spin–orbit coupling, but for the values that name the coupling", "program": "dft", "known_error": "In our tests on 44 magnetic insulators of 3d metals, HSE06 missed the measured gap, mostly an edge of absorption, by 0.7 eV on average, and was usually too wide."}, "notes": ["Whether the gap is direct is judged in the zone of the magnetic cell, which is twice as large as the crystal's primitive cell and folds its bands.", "Excitations within a partly filled d shell can absorb light far below this gap.", "That is with the moments along c, and is only an estimate, since a magnet's band edges may be other states in the two methods.", "The remaining notes are on the crystal's structure and ground state.", "r²SCAN+U+rVV10 can choose the wrong magnetic order, or give one to a crystal that really has none."], "structure": {"cell": {"a": 6.048, "b": 8.198, "c": 6.366, "beta": 90.4}, "sites": [["Ca", "2i", 0, 0.2635, 0], ["Pb", "1g", 0.5, 0, 0.5], ["Co", "1h", 0.5, 0.5, 0.5], ["Cl", "2m", 0.2334, 0, 0.8634], ["Cl", "2n", 0.2565, 0.5, 0.8222], ["Cl", "4o", 0.269, 0.2841, 0.3463]], "relaxed_in": "r²SCAN+U+rVV10 (U = 2.3 eV on Co)", "starting_structure": "a calculated one from the Alexandria database"}, "values": {"band_gap_eV": 3.87, "gap_type": "direct", "least_direct_gap_eV": 3.87, "band_gap_with_spin_orbit_eV": 3.83, "sizes_of_the_largest_moments_within_atomic_spheres_μB": {"Co": 2.71}}, "ground_state": {"method": "r²SCAN+U+rVV10", "program": "dft", "energy_above_hull_meV_per_atom": 57, "band_gap_eV": 2.91, "band_gap_with_spin_orbit_eV": 2.87, "magnetic_order": "antiferromagnetic"}, "notes_on_the_results": {"notes": ["The gap with spin–orbit coupling is HSE06's, less the 0.04 eV that the coupling takes from the gap in r²SCAN+U+rVV10 on this structure."]}, "run_times": {"this_property": ["HSE06 single point with band energies (24 atoms, 12 k-points, bands at 3 k-points, spin-polarised): 35 s on 16 vCPUs (AMD EPYC)."]}}